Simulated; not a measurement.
{"formula": "K2Mg2Se2S", "space_group": "C2/m", "property": "refractive index and optical absorption", "method": {"name": "r²SCAN+rVV10 by independent particles, moved to HSE06's gap, without excitons, local fields, phonons or spin–orbit coupling", "program": "dft", "known_error": "In our tests on 54 crystals with direct gaps over 1.2 eV, it missed the refractive index measured below the gap by 3% on average, while Abbe numbers were about a quarter too high, and absorption near the edge was often only half the measured."}, "notes": ["The onsets share the error of HSE06's gap. In our tests on 150 semiconductors to which it gave 1 to 4 eV, HSE06 missed the measured gap by 0.3 eV on average, and was up to about 1 eV too narrow in ionic ones.", "The remaining notes are on the crystal's structure and ground state.", "The gap in r²SCAN+rVV10 is typically 20 to 30% too narrow, by our tests."], "values": {"refractive_index_at_long_wavelengths": 1.96, "electronic_permittivity": 3.85, "refractive_index_at_589_nm": 2.03, "refractive_index_at_589_nm_by_polarisation": {"at 51° from c": 2.02, "at 18° from a": 2.03, "along b": 2.04}, "birefringence_at_long_wavelengths": 0.014, "birefringence_at_589_nm": 0.017, "abbe_number": 19, "onset_of_direct_absorption_at_1_per_μm_eV": 3.89, "onset_above_band_gap_eV": 0.39, "onset_of_direct_absorption_at_10_per_μm_eV": 4.7, "direct_absorption_at_589_nm_per_μm": 0, "efficiency_of_an_ideal_solar_cell_0.5_μm_thick_by_direct_absorption_percent": 0.5}, "structure": {"cell": {"a": 13.795, "b": 4.214, "c": 7.836, "beta": 122.32}, "sites": [["K", "4i", 0.4356, 0, 0.6634], ["Mg", "4i", 0.1891, 0, 0.0728], ["Se", "4i", 0.1901, 0, 0.7381], ["S", "2a", 0, 0, 0]], "relaxed_in": "r²SCAN+rVV10", "starting_structure": "a calculated one from the Alexandria database"}, "ground_state": {"method": "r²SCAN+rVV10", "program": "dft", "energy_above_hull_meV_per_atom": 20, "magnetic_order": "none"}, "notes_on_the_results": {"notes": ["Every transition is moved up by 0.47 eV, which makes the least direct gap 3.55 eV, as in HSE06. The band gap in HSE06 is 3.50 eV, and without phonons nothing is absorbed between the two.", "The transition across r²SCAN+rVV10's least direct gap, at Γ, is allowed: its Kane energy 2|p|²/m is 1.29 eV, as a mean over polarisations.", "Direct absorption that is under 1 per μm, but can still matter in a thick piece, begins at the least direct gap of 3.55 eV.", "Some polarisation reaches 1 per μm at 3.59 eV, and at 3.96 eV all of them do, a spread of 0.37 eV. The first polarisation lies along b and the last nearly perpendicular to the bc plane, 90° apart.", "Up to 11 eV, the mean ε₂, smoothed by 0.1 eV, has peaks of 6.6 at 6.2 eV and 6.8 at 6.9 eV."]}, "run_times": {"this_property": ["HSE06 single point with band energies (7 atoms, 36 k-points, bands at 4 k-points): 12 s on 16 vCPUs (Intel Xeon).", "r²SCAN+rVV10 single point with independent-particle optics (7 atoms, 96 k-points, 48-point k-mesh for the optics, 73 bands, k·p interpolation between the k-points): 57 s on 4 vCPUs (Intel Xeon).", "r²SCAN+rVV10 single point with independent-particle optics (7 atoms, 96 k-points, 1 k-point for the optics, 16 empty bands): 40 s on 4 vCPUs (Intel Xeon).", "Together these used 9.7 vCPU-minutes."]}}